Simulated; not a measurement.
{"formula": "Na3SbS4", "space_group": "P-42_1c", "property": "the optical frequencies, with the atoms that move in each", "method": {"name": "lattice dynamics at Γ, starting from the crystal as relaxed in AM05", "program": "VASP 6.6.1", "run_in": "AM05", "as_run": ["VASP calculated the vibrations at Γ from displacements in AM05, for the relaxed crystal."], "in_general": "The harmonic frequencies at the zone centre of the primitive cell are calculated in the ground state's own method and magnetic order, for a metal or an insulator. They leave out the longitudinal shift, anharmonicity and the rest of the zone, so they can't show that a crystal is stable. Against 15 or more crystals' measurements, r²SCAN's and HSE06's highest frequency was typically 2 or 3% off, more if soft. Our DFT code gives the force constants, or VASP the forces on displaced atoms, from which our own scripts take them. The scripts impose the crystal's symmetry and the acoustic sum rule, and find the modes."}, "notes": ["VASP calculated the vibrations at Γ from displacements in AM05, for the relaxed crystal."], "values": {"lowest_optical_vibration_at_Γ_in_cm⁻¹": 23, "highest_vibration_at_Γ_without_the_longitudinal_shift_in_cm⁻¹": 381}, "structure": {"cell": {"a": 7.181, "c": 7.323}, "sites": [["Na", "2a", 0, 0, 0], ["Na", "4d", 0, 0.5, 0.0729], ["Sb", "2b", 0, 0, 0.5], ["S", "8e", 0.1715, 0.2068, 0.3173]], "relaxed_in": "AM05", "starting_structure": "a measured one from the Crystallography Open Database"}, "notes_on_the_results": {"notes": ["Optical vibrations at Γ in cm⁻¹, each with the element that has the largest share of its kinetic energy: 23 (×2, 59% Na), 53 (×2, 80% Na), 60 (90% Na), 62 (84% Na), 68 (×2, 44% Sb), 68 (56% Sb), 90 (×2, 57% S), 103 (×2, 84% S), 108 (90% S), 115 (73% S), 121 (×2, 87% Na), 128 (87% Na), 130 (62% Na), 132 (×2, 90% Na), 135 (89% Na), 138 (71% Na), 150 (×2, 51% Na), 151 (100% S), 155 (77% S), 165 (×2, 85% Na), 167 (92% S), 168 (89% S), 183 (94% S), 184 (×2, 62% S), 185 (73% S), 201 (×2, 69% S), 351 (100% S), 353 (100% S), 368 (78% S), 369 (×2, 77% S), 380 (72% S), 381 (×2, 72% S). In a polar crystal these are the transverse frequencies.", "Each element's frequency in cm⁻¹, if one of its atoms moved in every primitive cell, all in step, with the other atoms held, as a root mean square over sites and directions: Na 123, Sb 204 and S 225. The root mean square of all the frequencies at Γ, with the three acoustic ones as zero, is 190 cm⁻¹."]}, "run_times": {"this_calculation": ["VASP, AM05 forces in one displaced cell for Γ phonons, 13 runs (16 atoms, 36 k-points): 5.7 to 23 min each on 4 vCPUs, summing to 1.9 h."]}}